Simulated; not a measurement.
{"formula": "Tl3Mn2ScSe6", "space_group": "C2/m", "property": "magnetic ground state among collinear orders", "method": {"name": "r²SCAN", "program": "dft", "known_error": "On metals of V to Ni other than oxides and halides in our tests, it told rightly whether a magnet has a net moment or is an antiferromagnet in 82 of 96, made strong magnets' net moments 14% too large on average, and gave moments to 13 of 22 that have no magnetic order. Its competing phases and elements may have used any of our builds. Put on one zero, their energies agreed within 0.13 meV per atom in nine of ten, but about one magnetic run in fifty ended in another state."}, "notes": ["The moments are spins alone, and a site's is that within a sphere whose radius is about 0.4 of its atom's shortest bond.", "A label such as Se1 counts that element's sites, in the structure's order.", "The values with spin–orbit coupling rest on a further run, with no atom moved and the spins started along c. All the others leave it out.", "The polarisation is averaged over about 0.1 eV.", "Moments that are too large can reverse the polarisation's sign, as they do in iron.", "In our tests r²SCAN made most magnetic metals' net moments too large, a few by over half. A weak moment can be several times too large, and even a large one may not be real.", "Without a U, r²SCAN can turn an insulating sulfide or selenide with moments into a metal, as r²SCAN did GaV₄S₈ in our tests, though most such metals had no gap in HSE06 either."], "caution": "Some of these results are doubtful; see the notes after them.", "values": {"magnetic_order": "ferromagnetic", "kind_of_order_is_decided_in_this_method": true, "net_moment_μB_per_formula_unit": 8.21, "magnetisation_T": 0.32, "site_moments_μB": {"Mn": 4.07, "Sc": 0.04, "Se1": -0.07, "Se2": -0.07}, "spin_polarisation_at_fermi_level_percent": 88, "with_spin_orbit": {"sizes_of_spin_moments_μB": {"Mn": 4.07}, "net_spin_moment_μB_per_formula_unit": 8.25}, "without_it_on_the_same_k_points": {"sizes_of_spin_moments_μB": {"Mn": 4.07}, "net_spin_moment_μB_per_formula_unit": 8.25}, "list_of_orders": [{"order": "parallel spins", "energy_meV_per_magnetic_atom": 0}, {"order": "spins opposed in none of the Mn–Mn pairs at 3.90 Å and half at 7.81 Å", "energy_meV_per_magnetic_atom": 25}, {"order": "spins opposed in 1/3 of the Mn–Mn pairs at 3.90 Å and all at 7.81 Å", "energy_meV_per_magnetic_atom": 37}, {"order": "spins opposed in none of the Mn–Mn pairs at 3.90 Å and all at 7.81 Å", "energy_meV_per_magnetic_atom": 54}, {"order": "spins opposed in all of the Mn–Mn pairs at 3.90 Å and all at 7.81 Å", "energy_meV_per_magnetic_atom": 114}]}, "structure": {"cell": {"a": 6.767, "b": 11.688, "c": 7.806, "beta": 106.51}, "sites": [["Tl", "2a", 0, 0, 0], ["Tl", "4g", 0, 0.3383, 0], ["Mn", "4h", 0, 0.1673, 0.5], ["Sc", "2d", 0, 0.5, 0.5], ["Se", "4i", 0.2192, 0, 0.688], ["Se", "8j", 0.2347, 0.3284, 0.6929]], "relaxed_in": "r²SCAN", "starting_structure": "a calculated one from the Alexandria database"}, "ground_state": {"method": "r²SCAN", "program": "dft", "energy_above_hull_meV_per_atom": 31}, "notes_on_the_results": {"notes": ["By their coarse meshes of k-points, the list's energies can be several meV off.", "This is the lowest state found from 13 collinear starts. The list's distances and energies, per Mn, are from rougher runs with fewer k-points, on the structure relaxed from parallel spins. With the two compared states relaxed and with the full k-points, the best other state of short period (spins opposed in 1/3 of the pairs at 3.90 Å and all at 7.81 Å) lies 37 meV per Mn higher. An order that turns over less often, as with two layers up and two down, or unevenly, as with one spin in four, lies closer to parallel spins, at +25 meV per Mn with the full k-points, but isn't counted as the best other state. The list leaves out further states, from +49 up."]}}